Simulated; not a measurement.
{"formula": "Ti2MnCoRh2Ga2", "space_group": "P-4m2", "property": "magnetic ground state among collinear orders", "method": {"name": "r²SCAN", "program": "dft", "known_error": "On metals of V to Ni other than oxides and halides in our tests, it told rightly whether a magnet has a net moment or is an antiferromagnet in 82 of 96, made strong magnets' net moments 14% too large on average, and gave moments to 13 of 22 that have no magnetic order. Its competing phases and elements may have used any of our builds. Put on one zero, their energies agreed within 0.13 meV per atom in nine of ten, but about one magnetic run in fifty ended in another state."}, "notes": ["The moments are spins alone, and a site's is that within a sphere whose radius is about 0.4 of its atom's shortest bond.", "A label such as Rh1 counts that element's sites, in the structure's order.", "Moments that are too large can reverse the polarisation's sign, as they do in iron.", "r²SCAN puts the magnetic metals Cr, Fe and Co too low in energy beside many of their compounds, so one that has been made can seem unstable, most of all where that element is among its competing phases.", "In our tests r²SCAN made most magnetic metals' net moments too large, a few by over half. A weak moment can be several times too large, and even a large one may not be real."], "caution": "Some of these results are doubtful; see the notes after them.", "structure": {"cell": {"a": 4.247, "c": 6.115}, "sites": [["Ti", "2g", 0, 0.5, 0.2591], ["Mn", "1a", 0, 0, 0], ["Co", "1c", 0.5, 0.5, 0.5], ["Rh", "1b", 0.5, 0.5, 0], ["Rh", "1d", 0, 0, 0.5], ["Ga", "2g", 0, 0.5, 0.7431]], "relaxed_in": "r²SCAN", "starting_structure": "a calculated one from the Open Quantum Materials Database"}, "values": {"magnetic_order": "ferrimagnetic", "kind_of_order_is_decided_in_this_method": true, "net_moment_μB_per_formula_unit": 1.69, "magnetisation_T": 0.18, "site_moments_μB": {"Ti": -0.16, "Mn": 3.48, "Co": -1.6, "Rh1": 0.15, "Rh2": -0.03}, "spin_polarisation_at_fermi_level_percent": -14, "list_of_orders": [{"order": "the ground state's order (spins opposed in none of the Mn–Mn pairs at 4.25 Å, none of the Co–Co pairs at 4.25 Å and all of the Co–Mn pairs at 4.29 Å)", "energy_meV_per_magnetic_atom": 0}, {"order": "spins opposed in all of the Mn–Mn pairs at 4.25 Å, all of the Co–Co pairs at 4.25 Å and half of the Co–Mn pairs at 4.29 Å", "energy_meV_per_magnetic_atom": 64}, {"order": "spins opposed in all of the Mn–Mn pairs at 4.25 Å, none of the Co–Co pairs at 4.25 Å and half of the Co–Mn pairs at 4.29 Å", "energy_meV_per_magnetic_atom": 86}]}, "ground_state": {"method": "r²SCAN", "program": "dft", "energy_above_hull_meV_per_atom": 18}, "notes_on_the_results": {"notes": ["By their coarse meshes of k-points, the list's energies can be several meV off.", "The polarisation is averaged over about 0.1 eV, and is negative since it favours the minority spin.", "Spins are parallel out to 4.25 Å, and opposed in all of the Co–Mn pairs at 4.29 Å and in none of the Co–Co pairs at 6.01 Å.", "This is the lowest state found from eight collinear starts. The list's distances and energies, per Mn or Co atom, are from rougher runs with fewer k-points, on the structure relaxed from parallel spins. Some spins of a parallel start turned over by themselves, so there is no relaxed parallel state to compare with. The list leaves out further states, from +97 up."]}}